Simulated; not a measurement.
{"formula": "Rb4CaPu3O12", "space_group": "Im-3m", "property": "effective masses", "method": {"name": "r²SCAN without spin–orbit coupling or phonons, as the bare bands' conductivity masses, averaged over each edge's carriers at 300 K", "program": "The DFT code and BoltzTraP2 26.3.1", "known_error": "We have no test on magnets or on bands as narrow as its electrons', whose masses depend strongly on the functional, and whose real carriers often hop as small polarons."}, "notes": ["The distance to the next band is the least at one k-point, among the states within 0.1 eV of the edge.", "A density-of-states mass is that of one band with both spins which would hold as many carriers.", "The moments are held in their order, which a real crystal may have lost at 300 K. Another order, even of nearly the same energy, can halve or double a heavy mass.", "The calculated cell is nearly 4 copies of a smaller one. That folds the bands, so the next band can be the same one, brought from another wavevector.", "In reality an actinide's 5f bands are much changed by spin–orbit coupling and by correlation, which are left out, so the figures for any edge that is made of them are only a rough guide.", "The remaining notes are on the crystal's structure and ground state.", "A partly filled 5f shell has several states in r²SCAN, and a calculation can end in one that is up to 0.1 eV per atom above the lowest, with another gap and another ranking of the magnetic orders.", "r²SCAN puts the filled 5f levels of plutonium too high and the empty ones too low, so the real gap may be much wider than r²SCAN's, as it was by 1.5 to 2 eV in our tests of three dioxides.", "The ground state's two gaps alone don't show whether spin–orbit coupling has inverted the bands.", "With spin–orbit coupling a gap in r²SCAN is usually too narrow, unless the bands are inverted, so it needn't be nearer the real one than the gap without.", "r²SCAN can choose the wrong magnetic order, or give one to a crystal that really has none."], "caution": "Some of these results are doubtful; see the notes after them.", "structure": {"cell": {"a": 8.595}, "sites": [["Rb", "8c", 0.25, 0.25, 0.25], ["Ca", "2a", 0, 0, 0], ["Pu", "6b", 0, 0.5, 0.5], ["O", "12d", 0.25, 0, 0.5], ["O", "12e", 0.277, 0, 0]], "relaxed_in": "r²SCAN", "starting_structure": "a calculated one from the Alexandria database"}, "values": {"electron_mass_mₑ": 3.3, "electron_density_of_states_mass_mₑ": 11, "effective_density_of_conduction_states_at_300_K_per_cm3": 8.6e+20, "distance_to_the_next_conduction_band_of_its_spin_eV": 0.0, "distance_to_the_conduction_bottom_of_the_other_spin_eV": 1.1, "hole_mass_mₑ": 1.3, "hole_density_of_states_mass_mₑ": 1.2, "effective_density_of_valence_states_at_300_K_per_cm3": 3.4e+19, "distance_to_the_next_valence_band_of_its_spin_eV": 0.27, "distance_to_the_valence_top_of_the_other_spin_eV": 1.28}, "ground_state": {"method": "r²SCAN", "program": "dft", "energy_above_hull_meV_per_atom": 0, "magnetic_order": "ferromagnetic"}, "notes_on_the_results": {"notes": ["Spin–orbit coupling, which is left out, takes much of r²SCAN's gap, so the real masses may be far from these, and even several times lighter.", "The gap of these bands, 0.40 eV, is well under HSE06's, 2.02, so their edges may be other states than the real ones, or have other shapes.", "The remaining notes are on the crystal's structure and ground state.", "The ground state's moments on plutonium are the spins alone, without the orbital moments that spin–orbit coupling brings. The real moments on plutonium, and their order, may be quite different, or they may vanish."]}, "run_times": {"this_property": ["r²SCAN single point with band energies, 7 runs (20 atoms, 256 k-points, spin-polarised): from 27 s (bands at 16 k-points) to 3.1 min (bands at 320 k-points) on 16 vCPUs (Intel Xeon), summing to 11 min.", "BoltzTraP2, band interpolation and Boltzmann transport (20 atoms, 9 bands, 413 irreducible k-points): 11 s on 4 vCPUs (Intel Xeon).", "Together these used 2.9 vCPU-hours."]}}